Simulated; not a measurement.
{"formula": "Na3FeH7", "space_group": "P4_2/mnm", "property": "Bader charges", "method": {"name": "r²SCAN, with Bader's analysis of the density", "program": "our DFT code", "known_error": "In our tests on over 100 crystals, our DFT code's and VASP's mean charges of an element differed by 0.01 e in the median, and by about 0.3 e at most, in perchlorates, where our DFT code's match a calculation with all the electrons."}, "notes": ["Sites are numbered by element in the order of the structure's list, and are given only where an element's atoms differ by 0.05 e or more.", "A Bader charge is not an oxidation state: in a salt it's usually smaller, and in an alloy it also counts how the atoms share the space.", "Our own script averages the atoms' charges, and gives any maximum of the density on a bond between two like atoms of a non-metal or metalloid to those atoms.", "The remaining notes are on the crystal's structure and ground state.", "The gap in r²SCAN is typically 20 to 30% too narrow, by our tests."], "caution": "The crystal's structure or ground state is in some doubt; see the notes after the results.", "structure": {"cell": {"a": 9.223, "c": 5.059}, "sites": [["Na", "4f", 0.1155, 0.1155, 0], ["Na", "8i", 0.2001, 0.4664, 0], ["Fe", "4g", 0.2013, 0.7987, 0], ["H", "4g", 0.3182, 0.6818, 0], ["H", "8i", 0.0722, 0.6803, 0], ["H", "8j", 0.259, 0.259, 0.2206], ["H", "8j", 0.3907, 0.3907, 0.3087]], "relaxed_in": "r²SCAN", "starting_structure": "a calculated one from the Open Quantum Materials Database"}, "values": {"mean_charges_e": {"Na": 0.85, "Fe": 0.53, "H": -0.44}, "charges_of_unlike_sites_e": {"H1": -0.38, "H2": -0.55, "H3": -0.38, "H4": -0.42}, "mean_basin_volumes_Å3": {"Na": 9.4, "Fe": 10.9, "H": 9.8}}, "ground_state": {"method": "r²SCAN", "program": "our DFT code", "energy_above_hull_meV_per_atom": 0, "magnetic_order": "none"}, "notes_on_the_results": {"notes": ["The remaining notes are on the crystal's structure and ground state.", "Learned potentials relaxed some other structures of this formula and put them higher, and DFT didn't calculate them, so one may still be lower."]}, "run_times": {"this_property": ["Our DFT code, r²SCAN single point with Bader charges (44 atoms, 80 k-points): 11 s on 16 vCPUs (AMD EPYC)."]}}